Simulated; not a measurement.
{"formula": "Ag3GeSe2S2", "space_group": "C2", "property": "electric field gradients and quadrupole couplings", "method": {"name": "r²SCAN", "program": "dft", "known_error": "In our tests on 74 crystals, 83 quadrupole couplings of various elements lay typically 10% from the measured ones, and within 25% four times in five, though small ones can be far off."}, "notes": ["The gradients are for atoms at rest. Vzz is the tensor's principal value of largest size. A coupling is the size of eQVzz/h, for the isotope's tabulated quadrupole moment Q (Stone, IAEA, INDC(NDS)-0833, 2021). A site's number counts its element's sites in the structure's order."], "caution": "Some of these results are doubtful; see the notes after them.", "values": {"sites": {"Ag1": {"Vzz_1e21_V_per_m2": 5.32, "asymmetry": 0.03}, "Ag2": {"Vzz_1e21_V_per_m2": -4.09, "asymmetry": 0.48}, "Ge": {"Vzz_1e21_V_per_m2": -0.59, "asymmetry": 0.89, "isotope": "73Ge", "quadrupole_coupling_size_MHz": 2.78, "highest_NQR_line_MHz": 0.431}, "Se": {"Vzz_1e21_V_per_m2": 26.7, "asymmetry": 0.12}, "S": {"Vzz_1e21_V_per_m2": 12.0, "asymmetry": 0.07, "Vzz_axis": "towards a neighbouring Ge", "isotope": "33S", "quadrupole_coupling_size_MHz": 20.2, "highest_NQR_line_MHz": 10.1}}}, "structure": {"cell": {"a": 12.798, "b": 5.774, "c": 5.809, "beta": 116.85}, "sites": [["Ag", "2a", 0, 0, 0], ["Ag", "4c", 0.2494, 0.0049, 0.7186], ["Ge", "2b", 0, 0.5158, 0.5], ["Se", "4c", 0.1225, 0.2771, 0.8528], ["S", "4c", 0.1118, 0.7356, 0.3826]], "relaxed_in": "r²SCAN", "starting_structure": "a calculated one from the Open Quantum Materials Database"}, "ground_state": {"method": "r²SCAN", "program": "dft", "energy_above_hull_meV_per_atom": 41, "magnetic_order": "none"}, "notes_on_the_results": {"notes": ["Among the atoms of S, Vzz lies along 2 different directions.", "By Löwdin's projections, S's p orbital along the axis of Vzz holds 1.34 electrons, and the two across it 1.70 each on average. These counts move charge from anions to cations, so they compare only between sites with like neighbours, and to about 0.03 electron. In our tests such counts followed large changes of a gradient, but not always those of about 10%.", "At Ag1, Ag2, Ge and Se, a coarser mesh of k-points may change the gradient by up to a quarter, or by 0.04 × 10²¹ V/m² where it is small.", "Where the asymmetry is near 1, Vzz's sign and axis say little."]}, "run_times": {"this_property": ["r²SCAN single point with electric field gradients, 2 runs (8 atoms): 36 s (972 k-points) and 93 s (2,000 k-points) on 16 vCPUs.", "r²SCAN single point (8 atoms, 432 k-points): 23 s on 16 vCPUs (AMD EPYC).", "Together these used 41 vCPU-minutes."]}}